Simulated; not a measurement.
{"formula": "MgIn4Ga4", "space_group": "I4/mmm", "property": "plasma frequency and Fermi velocity", "method": {"name": "r²SCAN", "program": "The DFT code and BoltzTraP2 26.3.1", "known_error": "In our tests on 28 metals, its plasma frequencies missed the measured ones by 13% in the median and were mostly too high, most of all in the magnets Fe and FeSn, at 1.7 and 2.6 times the measured."}, "notes": ["The sums over the Fermi surface are at 300 K, without spin–orbit coupling. The plasma frequency is Drude's, unscreened. All electrons are taken to have one mean free path λ, which isn't calculated. Correlations that make electrons heavier are left out."], "caution": "Some of these results are doubtful; see the notes after them.", "values": {"plasma_frequency_eV": 8.14, "rms_fermi_velocity_1e5_m_per_s": 11.7, "resistivity_times_mean_free_path_1e-16_ohm_m2": 9.32, "lowest_plasma_frequency_eV": 8.05, "highest_plasma_frequency_eV": 8.31, "resistivity_times_mean_free_path_along_best_axis_1e-16_ohm_m2": 8.78, "resistivity_times_mean_free_path_along_worst_axis_1e-16_ohm_m2": 9.62}, "structure": {"cell": {"a": 9.308, "c": 4.539}, "sites": [["Mg", "2a", 0, 0, 0], ["In", "8h", 0.3308, 0.3308, 0], ["Ga", "8i", 0.3449, 0, 0]], "relaxed_in": "r²SCAN", "starting_structure": "a calculated one from the Alexandria database"}, "ground_state": {"method": "r²SCAN", "program": "dft", "energy_above_hull_meV_per_atom": 116, "magnetic_order": "none"}, "notes_on_the_results": {"notes": ["The plasma frequency is 8.05 eV in the ab plane and 8.31 along c, with a root mean square of 8.14. On their own k-mesh, these sums have 0.41 states per eV and atom at the Fermi level.", "The resistivity times λ is 9.62 × 10⁻¹⁶ Ω m² in the ab plane and 8.78 along c, with a harmonic mean of 9.32.", "A check of the slopes at some points suggests that the interpolation makes the plasma frequency about 4% too low."]}, "run_times": {"this_property": ["r²SCAN single point with band energies (9 atoms, 320 k-points, bands at 46 k-points): 10 s on 4 vCPUs (AMD EPYC).", "r²SCAN single point with band energies, 18 runs (9 atoms, 320 k-points): from 10 s (bands at 110 k-points) to 63 s (bands at 2,225 k-points) on 16 vCPUs (AMD EPYC), summing to 9.5 min.", "BoltzTraP2, band interpolation and Boltzmann transport, 5 runs (9 atoms, 8 bands): from 21 s (46 irreducible k-points) to 48 s (1,739 irreducible k-points) on 4 vCPUs (AMD EPYC), summing to 2.4 min.", "BoltzTraP2, band interpolation and Boltzmann transport, 2 runs (9 atoms, 8 bands): 2.0 min (4,789 irreducible k-points) and 14 min (13,351 irreducible k-points) on 32 vCPUs (Intel Xeon).", "Together these used 11 vCPU-hours."]}}